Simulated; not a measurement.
{"subject": "A step of wet etching: the Ge–Si bond of GeH₂(SiH₃)–SiH₃, attacked in water by OH⁻, with no further water molecules", "context": "The cluster is a free molecule that stands for one site of SiGe, with no lattice to hold it. The etchant is met in TMAH, KOH and ammonia baths. Clusters and etchants are crossed systematically, so this needn't be a workable etch, and one step's rate isn't a film's etch rate.", "cluster_smiles": "[SiH3][GeH2:1][SiH3:2]", "etchant_smiles": "[OH-:3]", "numbered_atoms": "1 is the centre, 2 leaves it, and 3 or an atom like it attacks. Protons on N, O, S and halogens are free to move, so the names are of the starting forms.", "total_charge": -1, "method": {"search": "A learned potential (OrbMol-v2), with a correction for the solvent that we fitted to DFT, searched at random for the complexes, intermediates and saddles, with protons passing directly or by way of the other molecules. It kept only paths on which the named etchant breaks the named bond, though a water may bind the centre too, and which leave the cluster's other bonds whole. So an attack by another of the molecules, on another bond or on a capping group may be faster. Most of that search ran on a quicker network that we taught to copy the potential, which then refined the lowest. All structures are closed shells, so no path by way of radicals, or of the solid's own electrons and holes, was searched.", "structures_and_vibrations": "B3LYP-D4 in PySCF, in a C-PCM continuum of water with SMD's radii (but at least 2 Å for metals), then converged the lowest candidates, followed each saddle downhill to both its ends by relaxations in short steps, and gave the vibrations, by differences of its forces. Its basis is def2-SVP on H to F, and def2-TZVP on heavier atoms without the main groups' f functions, with diffuse functions on N, chalcogens and halogens. Every structure, vibration and energy here is from DFT or beyond. ", "energies": "Final energies are single points by PySCF, in the def2-TZVPD basis with density fitting, in SMD's continuum of water at 25 °C, with SMD18's radii for Br and I and at least 2 Å for each metal. Elements past Kr have def2's scalar-relativistic core potentials, and there is no other relativity, no spin–orbit coupling and no counterpoise correction. The second continuum is C-PCM, with 1.2 times the van der Waals radii (1.32 Å for H, and at least 2.4 Å for metals) and no surface tensions. The values in a vacuum are on the same structures. There most ions with two or more negative charges don't bind their last electrons, which only the basis holds in. CCSD(T) is a composite estimate of its basis limit in a vacuum, with ωB97M-V's solvation energy added: Hartree–Fock in quadruple zeta, MP2's correlation extrapolated from triple and quadruple zeta (both by PySCF), and Psi4's DLPNO-CCSD(T) less its local MP2 in triple zeta, with its normal cut-offs, but for a tight one on pairs and looser ones on triples. The bases are jun-cc-pV(n+d)Z for H, B to F and Al to Cl, cc-pwCVnZ for the d block, and aug-cc-pwCVnZ less its highest diffuse shell for the heavier p block, with core potentials from Cu on. The d block's outer cores and the heavier p block's d shells are correlated, and other cores are frozen. On 14 small reactions of ours, the local approximation was 0.014 eV (0.6% of their mean size) from canonical CCSD(T) on average, and at most 0.04 eV (3%), and bound every complex a little too weakly.", "charges_and_bond_orders": "Charges, Wiberg's bond orders (both in intrinsic atomic orbitals) and frontier levels are ωB97M-V's in SMD. Atoms are numbered by their lines in that point's own structure, and angles are in degrees.", "free_energies": "A free energy adds to each method's energy the zero-point and thermal terms of a rigid rotor and harmonic oscillator, with Grimme's free-rotor entropy for soft modes, at 1 mol/L. Each state is the lowest arrangement that was found for it, with no symmetry number or entropy of conformers, so values are for one bond. Changes of conformer and of hydrogen bonds, the moves of protons away from an intermediate's centre or within the reactants' and products' complexes, and a metal's uptake of water are all taken to be fast.", "barriers_and_rates": "The barrier is the largest rise in free energy along the path, from the separate reactants, their complex, or any intermediate that is reached before that rise's top. B3LYP-D4, with estimated thermal terms, judges which minima off the path are so reached. But where such a minimum seemed deep enough to raise the barrier, and its way in lay within about 30 kJ/mol of that top, ωB97M-V at 25 °C settles it for all methods. Every method's barrier is along the path that is lowest by ωB97M-V, which needn't be its own lowest. Rates are Eyring's, with no tunnelling or recrossing. The continuum is that of pure water at 25 °C at every temperature, which is a rough stand-in for a hot or concentrated bath, and its own entropy is counted in the energy. Bringing molecules together costs a gas's entropy here, so a barrier from the separate reactants probably grows too fast with temperature, by roughly 15 kJ/mol in 100 K, and these rates give no reliable activation energy."}, "known_errors": "These calculations missed their check against measurements, in every method. On 31 measured rates of molecules in water, ωB97M-V's barriers are 13 kJ/mol (17%) off on average, which is over a hundredfold in rate. It orders 49 of 53 clearly different pairs of molecules' rates rightly, but its differences are about as far off as the measured ones are large. Against 19 etch rates of Si, Ge and their compounds, each taken as one site's barrier, it's 27 kJ/mol (30%) off, and orders only 16 of 21 clear pairs rightly, so it doesn't predict selectivities. Its 22 activation energies are 30 kJ/mol (51%) too low on average. No molecule tested an oxidation, fluoride's attack on Si, or any bond of Si or Ge but Si–O, and nothing tested HfO₂, ZrO₂, a low-k film or any III–V compound but AlN. For bonds of Ge, ωB97M-V rightly makes SiGe slower than Si in TMAH, but with a barrier 40 kJ/mol (46%) too high. That of Ge in H₂O₂ is 57 (83%) too high, which wrongly makes it slower than Si there, though it really etches far faster. The continuum alone hydrates a small ion too weakly, so with few waters the separate reactants lie too high, by tens of kJ/mol where there are none, and the levels above them are too low. The barrier can still be much higher, with so little water to carry a proton or hydrate the group that leaves. Water's own path also runs in such a bath, so a barrier above water's doesn't mean that this etchant slows the step. In our own tests, three new searches in place of the one, with an earlier and less thorough way of following them up, moved 102 barriers by 4 kJ/mol (6%) on average, 13 of them by over 10, and by at most 26. Converging and vibrating the structures again in a triple-zeta basis on every atom moved 21 smaller cases' barriers by 1.2 kJ/mol (1.4%) on average, and by at most 4. The forces leave out the grid's response. Adding it, on a finer grid, moved 34 structures' free energies by 0.3 kJ/mol on average (0.4% of a typical barrier), and by at most 3.", "separate_reactants": {"about": "The zero of every level is the cluster alone at 1 mol/L, and the etchant together with its waters at 1 mol/L, each in the continuum.", "cluster": {"centre": "Ge2", "centre's_charge": 0.05, "centre's_neighbours": [{"atoms": "Ge2–Si3", "group": "SiH₃, which leaves", "length_ang": 2.391, "bond_order": 1.0, "charge": 0.44}, {"atoms": "Ge2–Si1", "group": "SiH₃", "length_ang": 2.391, "bond_order": 1.0, "charge": 0.44, "angle_from_the_leaving_atom": 111}, {"atoms": "Ge2–H7", "group": "H", "length_ang": 1.545, "bond_order": 0.97, "charge": -0.07, "angle_from_the_leaving_atom": 109}, {"atoms": "Ge2–H8", "group": "H", "length_ang": 1.545, "bond_order": 0.97, "charge": -0.07, "angle_from_the_leaving_atom": 109}], "highest_filled_eV": -9.633, "lowest_empty_eV": 1.108}, "etchant_with_its_waters": {"molecules": "OH⁻", "highest_filled_eV": -9.125}}, "mechanism": "direct: no adduct of the new group was found to lie on the path", "lowest_path_found": [{"point": "the reactants' complex", "molecules": "GeSi₂H₈ + OH⁻", "free_energy_at_25_C_kJ_per_mol": {"ωB97M-V": 16.3, "PBE0-D3(BJ)": 17.2, "r²SCAN-D4": 14.5, "LC-ωPBE-D3(BJ)": 18.4, "CCSD(T)": 16.6, "ωB97M-V in C-PCM": 19.8}, "energy_without_thermal_terms_by_ωB97M-V_kJ_per_mol": -8.0, "centre": "Ge2", "centre's_charge": 0.05, "centre's_neighbours": [{"atoms": "Ge2–Si3", "group": "SiH₃, which leaves", "length_ang": 2.389, "bond_order": 1.0, "charge": 0.44}, {"atoms": "Ge2–Si1", "group": "SiH₃", "length_ang": 2.39, "bond_order": 1.0, "charge": 0.44, "angle_from_the_leaving_atom": 114}, {"atoms": "Ge2–H8", "group": "H", "length_ang": 1.546, "bond_order": 0.97, "charge": -0.07, "angle_from_the_leaving_atom": 109}, {"atoms": "Ge2–H9", "group": "H", "length_ang": 1.546, "bond_order": 0.97, "charge": -0.07, "angle_from_the_leaving_atom": 109}]}, {"point": "held point 1", "what": "No lower saddle was found for this part, in which Ge2–O4 forms and Ge2–Si3 breaks. In its place this is the structure relaxed with Ge2–Si3 held apart, from which DFT falls to the bonded side when it's let go.", "force_left_on_that_bond_eV_per_ang": 0.14, "free_energy_at_25_C_kJ_per_mol": {"ωB97M-V": 66.2, "PBE0-D3(BJ)": 71.9, "r²SCAN-D4": 68.8, "LC-ωPBE-D3(BJ)": 85.0, "CCSD(T)": 76.4, "ωB97M-V in C-PCM": 36.8}, "energy_without_thermal_terms_by_ωB97M-V_kJ_per_mol": 38.7, "centre": "Ge2", "centre's_charge": 0.65, "centre's_neighbours": [{"atoms": "Ge2–Si3", "group": "SiH₃, which leaves", "length_ang": 4.305, "bond_order": 0.04, "charge": -0.39}, {"atoms": "Ge2–Si1", "group": "SiH₃", "length_ang": 2.399, "bond_order": 0.97, "charge": 0.4, "angle_from_the_leaving_atom": 62}, {"atoms": "Ge2–O4", "group": "OH", "length_ang": 1.844, "bond_order": 0.72, "charge": -0.9, "hydrogen_bonds_accepted": 0, "angle_from_the_leaving_atom": 171}, {"atoms": "Ge2–H8", "group": "H", "length_ang": 1.544, "bond_order": 0.93, "charge": -0.11, "angle_from_the_leaving_atom": 81}, {"atoms": "Ge2–H9", "group": "H", "length_ang": 1.538, "bond_order": 0.95, "charge": -0.09, "angle_from_the_leaving_atom": 80}]}, {"point": "intermediate 1", "what": "an intermediate with the bond broken and a new group on the centre", "molecules": "GeSiH₆O + SiH₃⁻", "free_energy_at_25_C_kJ_per_mol": {"ωB97M-V": 50.8, "PBE0-D3(BJ)": 50.6, "r²SCAN-D4": 47.6, "LC-ωPBE-D3(BJ)": 66.1, "CCSD(T)": 60.0, "ωB97M-V in C-PCM": 20.6}, "energy_without_thermal_terms_by_ωB97M-V_kJ_per_mol": 22.1, "centre": "Ge2", "centre's_charge": 0.64, "centre's_neighbours": [{"atoms": "Ge2–Si3", "group": "SiH₃, which leaves", "length_ang": 4.114, "bond_order": 0, "charge": -0.3}, {"atoms": "Ge2–Si1", "group": "SiH₃", "length_ang": 2.395, "bond_order": 0.97, "charge": 0.39, "angle_from_the_leaving_atom": 66}, {"atoms": "Ge2–O4", "group": "OH", "length_ang": 1.825, "bond_order": 0.76, "charge": -0.92, "hydrogen_bonds_accepted": 0, "angle_from_the_leaving_atom": 53}, {"atoms": "Ge2–H8", "group": "H", "length_ang": 1.548, "bond_order": 0.92, "charge": -0.12, "angle_from_the_leaving_atom": 100}, {"atoms": "Ge2–H9", "group": "H", "length_ang": 1.542, "bond_order": 0.94, "charge": -0.1, "angle_from_the_leaving_atom": 148}]}, {"point": "saddle 1", "what": "Between the two ends of its descents, H13 moves from O4 to Si3.", "unstable_mode_per_cm": "1467i", "that_mode_mostly_changes": ["O4–H13", "Si3–H13"], "free_energy_at_25_C_kJ_per_mol": {"ωB97M-V": 77.8, "PBE0-D3(BJ)": 71.0, "r²SCAN-D4": 58.9, "LC-ωPBE-D3(BJ)": 86.6, "CCSD(T)": 83.4, "ωB97M-V in C-PCM": 54.1}, "energy_without_thermal_terms_by_ωB97M-V_kJ_per_mol": 59.5, "centre": "Ge2", "centre's_charge": 0.64, "centre's_neighbours": [{"atoms": "Ge2–Si3", "group": "SiH₄, which leaves", "length_ang": 4.094, "bond_order": 0, "charge": 0.09}, {"atoms": "Ge2–Si1", "group": "SiH₃", "length_ang": 2.405, "bond_order": 0.95, "charge": 0.36, "angle_from_the_leaving_atom": 67}, {"atoms": "Ge2–O4", "group": "O", "length_ang": 1.783, "bond_order": 0.89, "charge": -1.06, "hydrogen_bonds_accepted": 1, "angle_from_the_leaving_atom": 45}, {"atoms": "Ge2–H8", "group": "H", "length_ang": 1.555, "bond_order": 0.91, "charge": -0.14, "angle_from_the_leaving_atom": 130}, {"atoms": "Ge2–H9", "group": "H", "length_ang": 1.556, "bond_order": 0.91, "charge": -0.14, "angle_from_the_leaving_atom": 121}], "other_changing_bonds": [{"atoms": "Si3–H13", "length_ang": 1.764, "bond_order": 0.64}, {"atoms": "O4–H13", "length_ang": 1.327, "bond_order": 0.32}]}, {"point": "the products' complex", "molecules": "GeSiH₅O⁻ + SiH₄", "free_energy_at_25_C_kJ_per_mol": {"ωB97M-V": 13.7, "PBE0-D3(BJ)": 24.6, "r²SCAN-D4": 10.8, "LC-ωPBE-D3(BJ)": 23.3, "CCSD(T)": 15.1, "ωB97M-V in C-PCM": 6.2}, "energy_without_thermal_terms_by_ωB97M-V_kJ_per_mol": -9.0, "centre": "Ge2", "centre's_charge": 0.66, "centre's_neighbours": [{"atoms": "Ge2–Si3", "group": "SiH₄, which leaves", "length_ang": 4.229, "bond_order": 0, "charge": 0.57}, {"atoms": "Ge2–Si1", "group": "SiH₃", "length_ang": 2.412, "bond_order": 0.93, "charge": 0.34}, {"atoms": "Ge2–O4", "group": "O", "length_ang": 1.755, "bond_order": 1.0, "charge": -1.23, "hydrogen_bonds_accepted": 0}, {"atoms": "Ge2–H8", "group": "H", "length_ang": 1.567, "bond_order": 0.88, "charge": -0.16}, {"atoms": "Ge2–H9", "group": "H", "length_ang": 1.565, "bond_order": 0.88, "charge": -0.17}]}], "barrier": {"at_25_C_kJ_per_mol": {"ωB97M-V": 77.8, "PBE0-D3(BJ)": 71.9, "r²SCAN-D4": 68.8, "LC-ωPBE-D3(BJ)": 86.6, "CCSD(T)": 83.4, "ωB97M-V in C-PCM": 54.1}, "range_over_the_methods_kJ_per_mol": 32.5, "that_range_as_percent_of_ωB97M-V's_barrier": 42, "by_ωB97M-V_it_runs": "from the separate reactants to saddle 1", "its_parts_by_ωB97M-V_kJ_per_mol": {"energy_in_a_vacuum": -111.6, "the_continuum": 171.1, "zero_point_energy": -9.0, "thermal_enthalpy": -1.2, "minus_T_times_entropy": 28.5}, "the_same_rise_by_the_structures'_B3LYP-D4_kJ_per_mol": 77.5}, "rates": [{"celsius": 25, "barrier_by_ωB97M-V_kJ_per_mol": 77.8, "log10_of_the_rate_per_second_with_1_mol_per_L_of_etchant": {"ωB97M-V": -0.8, "PBE0-D3(BJ)": 0.2, "r²SCAN-D4": 0.7, "LC-ωPBE-D3(BJ)": -2.4, "CCSD(T)": -1.8, "ωB97M-V in C-PCM": 3.3}, "log10_of_the_dilute_rate_constant_from_the_separate_reactants_by_ωB97M-V_L_per_mol_s": -0.8}, {"celsius": 80, "barrier_by_ωB97M-V_kJ_per_mol": 83.3, "log10_of_the_rate_per_second_with_1_mol_per_L_of_etchant": {"ωB97M-V": 0.5, "PBE0-D3(BJ)": 1.5, "r²SCAN-D4": 2.0, "LC-ωPBE-D3(BJ)": -0.7, "CCSD(T)": -0.3, "ωB97M-V in C-PCM": 4.1}}], "net_reaction": {"about": "That bond's reaction with the neutral reagent, between separate molecules in the continuum with no explicit water, each at 1 mol/L but for water, which is pure. Against eight measured equilibria, ωB97M-V's net reactions are 28 kJ/mol (109%) too favourable for the four in which HF replaces a borate's OH, and 6 (47%) off on average for the rest.", "smiles": "O + [SiH3][GeH2][SiH3] >> [OH][GeH2][SiH3] + [SiH4]", "free_energy_at_25_C_kJ_per_mol": {"ωB97M-V": -3.8, "PBE0-D3(BJ)": 12.1, "r²SCAN-D4": 2.0, "LC-ωPBE-D3(BJ)": 5.4, "CCSD(T)": 4.0, "ωB97M-V in C-PCM": -3.7}, "energy_without_thermal_terms_by_ωB97M-V_kJ_per_mol": 14.4}, "starts_in_the_search": 13464, "series": ["Ge–SiH₃, with H or SiH₃ on the centre, in which what changes is the number of SiH₃ groups on the centre", "Ge(SiH₃)–SiH₃, with H or OH on the centre, in which what changes is the number of OH groups on the centre", "Ge(SiH₃)–SiH₃, with H or F on the centre, in which what changes is the number of F groups on the centre", "MH₂ with two M′H₃ groups, one of which leaves, in which what changes is the elements M and M′", "GeH₂(SiH₃)–SiH₃ with each etchant"], "structures_ang": {"the separate cluster": ["Si -1.481 -1.152 -0.720", "Ge -0.502 0.791 0.270", "Si 1.864 0.550 0.514", "H -1.223 -2.344 0.131", "H -2.951 -0.991 -0.875", "H -0.888 -1.396 -2.061", "H -0.806 2.025 -0.609", "H -1.141 1.042 1.655", "H 2.465 1.764 1.126", "H 2.170 -0.618 1.382", "H 2.494 0.328 -0.813"], "the reactants' complex": ["Si 1.755 -1.078 0.286", "Ge -0.440 -0.753 1.174", "Si -1.687 0.967 0.082", "O 1.000 1.609 -2.579", "H 1.685 -1.529 -1.127", "H 2.538 0.182 0.354", "H 2.469 -2.117 1.076", "H -1.223 -2.083 1.073", "H -0.327 -0.410 2.678", "H -1.845 0.662 -1.363", "H -3.042 1.073 0.687", "H -1.005 2.278 0.227", "H 0.123 1.199 -2.568"], "held point 1": ["Si -1.283 -0.020 -0.617", "Ge 0.530 1.546 -0.746", "Si 1.052 -1.916 1.760", "O 0.115 2.853 -1.978", "H -2.323 0.419 -1.591", "H -0.855 -1.390 -0.989", "H -1.894 -0.029 0.734", "H 0.820 2.269 0.587", "H 1.829 0.973 -1.337", "H 1.186 -3.069 0.758", "H -0.324 -2.342 2.287", "H 1.856 -2.599 2.876", "H -0.710 3.306 -1.744"], "intermediate 1": ["Si -1.154 1.300 -0.460", "Ge -0.924 -0.813 -1.562", "Si 1.649 -0.317 1.609", "O -0.354 -2.089 -0.387", "H -1.807 1.125 0.862", "H 0.158 1.969 -0.282", "H -2.017 2.183 -1.294", "H 0.086 -0.754 -2.733", "H -2.265 -1.371 -2.082", "H 1.069 0.774 2.508", "H 2.598 -0.921 2.646", "H 2.686 0.562 0.910", "H 0.274 -1.649 0.264"], "saddle 1": ["Si -1.324 1.118 0.492", "Ge -1.019 -1.126 1.303", "Si 1.842 -0.005 -1.403", "O 0.490 -1.845 0.682", "H -2.635 1.645 0.966", "H -0.264 2.032 0.995", "H -1.324 1.181 -0.994", "H -0.992 -1.104 2.857", "H -2.237 -1.995 0.880", "H 1.143 0.083 -2.738", "H 3.248 -0.385 -1.804", "H 2.000 1.449 -1.030", "H 1.072 -1.048 -0.206"], "the products' complex": ["Si -1.484 -1.511 -0.258", "Ge -0.338 -0.728 1.714", "Si 1.462 1.797 -1.160", "O 1.397 -0.973 1.614", "H -0.955 -0.874 -1.496", "H -1.320 -2.984 -0.419", "H -2.949 -1.235 -0.206", "H -0.960 -1.477 2.942", "H -0.706 0.779 1.925", "H 1.801 0.459 -1.700", "H 1.598 2.808 -2.240", "H 0.067 1.799 -0.662", "H 2.388 2.141 -0.054"]}, "run_times": ["search by a learned potential (OrbMol-v2) plus a model of solvation, 2 runs (11 to 13 atoms): 19 to 713 s each on 16 vCPUs (AMD EPYC).", "convergence of saddles, with the descents to their ends, by B3LYP-D4 in C-PCM water, in PySCF, 4 runs (13 atoms): 251 to 534 s each on 4 vCPUs (AMD EPYC, Intel Xeon).", "relaxation of the lowest candidates by B3LYP-D4 in C-PCM water, in PySCF, 8 runs (2 to 13 atoms): 13 to 241 s each on 4 vCPUs (AMD EPYC).", "vibrations by B3LYP-D4 in C-PCM water, in PySCF, 10 runs (2 to 13 atoms): 4 to 333 s each on 4 vCPUs (AMD EPYC, Intel Xeon).", "def2-TZVPD single points in PySCF, in four functionals in SMD water, and in ωB97M-V also in C-PCM and a vacuum, 11 runs (2 to 13 atoms): 11 to 158 s each on 4 vCPUs (AMD EPYC, Intel Xeon).", "search by a learned potential (OrbMol-v2) plus a model of solvation, 4 runs (2 to 9 atoms): 10 to 30 s each on 4 vCPUs (AMD EPYC)."]}